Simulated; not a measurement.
{"formula": "Ba4NiGa3", "space_group": "Pmm2", "property": "plasma frequency and Fermi velocity", "method": {"name": "r²SCAN", "program": "The DFT code and BoltzTraP2 26.3.1", "known_error": "In our tests on 28 metals, its plasma frequencies missed the measured ones by 13% in the median and were mostly too high, most of all in the magnets Fe and FeSn, at 1.7 and 2.6 times the measured."}, "notes": ["BoltzTraP2 interpolated the bands from 350 irreducible k-points. The sums over the Fermi surface are at 300 K, without spin–orbit coupling. The plasma frequency is Drude's, unscreened. All electrons are taken to have one mean free path λ, which isn't calculated. Correlations that make electrons heavier are left out."], "values": {"plasma_frequency_eV": 2.12, "rms_fermi_velocity_1e5_m_per_s": 2.84, "resistivity_times_mean_free_path_1e-16_ohm_m2": 33.2, "lowest_plasma_frequency_eV": 1.09, "highest_plasma_frequency_eV": 3.02, "resistivity_times_mean_free_path_along_best_axis_1e-16_ohm_m2": 18.0, "resistivity_times_mean_free_path_along_worst_axis_1e-16_ohm_m2": 94.9}, "structure": {"cell": {"a": 4.572, "b": 5.281, "c": 10.925}, "sites": [["Ba", "1a", 0, 0, 0], ["Ba", "1b", 0, 0.5, 0.4736], ["Ba", "1c", 0.5, 0, 0.6854], ["Ba", "1d", 0.5, 0.5, 0.1844], ["Ni", "1a", 0, 0, 0.3154], ["Ga", "1b", 0, 0.5, 0.7865], ["Ga", "1c", 0.5, 0, 0.3606], ["Ga", "1d", 0.5, 0.5, 0.8864]], "relaxed_in": "r²SCAN", "starting_structure": "a calculated one from the Alexandria database"}, "ground_state": {"method": "r²SCAN", "program": "dft", "energy_above_hull_meV_per_atom": 62, "magnetic_order": "none"}, "notes_on_the_results": {"notes": ["The plasma frequency is 3.02 eV along a, 1.79 along b and 1.09 along c, with a root mean square of 2.12. On their own k-mesh, these sums have 0.70 states per eV and atom at the Fermi level.", "The resistivity times λ is 18.0 × 10⁻¹⁶ Ω m² along a, 41.1 along b and 94.9 along c, with a harmonic mean of 33.2."]}, "run_times": {"this_property": ["r²SCAN single point with band energies (8 atoms, 168 k-points, bands at 56 k-points): 31 s on 4 vCPUs (AMD EPYC).", "r²SCAN single point with band energies, 4 runs (8 atoms, 168 k-points): from 15 s (bands at 150 k-points) to 24 s (bands at 320 k-points) on 16 vCPUs (AMD EPYC), summing to 75 s.", "BoltzTraP2, band interpolation and Boltzmann transport, 3 runs (8 atoms): from 2 s (5 bands, 56 irreducible k-points) to 3 s (6 bands, 350 irreducible k-points) on 4 vCPUs (AMD EPYC), summing to 7 s.", "Together these used 23 vCPU-minutes."]}}